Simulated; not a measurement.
{"formula": "CsUOBr4", "space_group": "C2/m", "property": "magnetic ordering temperature, exchange couplings and magnons", "method": {"name": "r²SCAN+rVV10 fit to collinear orders' energies, with a classical Monte Carlo", "program": "The DFT code and UppASD 6.0.2", "known_error": "Our tests had too few crystals with such spins to give its error."}, "notes": ["The couplings are from the energies of collinear orders, with the relaxed crystal held. 14 runs were made, in cells of up to 28 atoms. The k-meshes have 12 to 36 points.", "The Curie–Weiss temperature is much rougher than an ordering temperature, and can have the wrong sign where couplings compete.", "With the same couplings, quantum spins S would have mean-field and Curie–Weiss temperatures (S + 1)/S times as large as these classical ones.", "The remaining notes are on the crystal's structure and ground state.", "A partly filled 5f shell has several states in r²SCAN, and a calculation can end in one that is up to 0.1 eV per atom above the lowest, with another gap and another ranking of the magnetic orders.", "The ground state's moments on uranium are the spins alone, without the orbital moments that spin–orbit coupling brings. The real moments on uranium, and their order, may be quite different, or they may vanish.", "r²SCAN puts the filled 5f levels of uranium too high and the empty ones too low, so the real gap may be much wider than r²SCAN's, as it was by 1.5 to 2 eV in our tests of three dioxides.", "With spin–orbit coupling a gap in r²SCAN+rVV10 is usually too narrow, so it needn't be nearer the real one than the gap without.", "r²SCAN+rVV10 can choose the wrong magnetic order, or give one to a crystal that really has none."], "caution": "Some of these results are doubtful; see the notes after them.", "structure": {"cell": {"a": 13.306, "b": 4.13, "c": 8.635, "beta": 109.97}, "sites": [["Cs", "2a", 0, 0, 0], ["U", "2d", 0, 0.5, 0.5], ["O", "2c", 0, 0, 0.5], ["Br", "4i", 0.3535, 0, 0.6558], ["Br", "4i", 0.3438, 0, 0.1938]], "relaxed_in": "r²SCAN+rVV10", "starting_structure": "a guess, made by putting other elements into another crystal's structure, and relaxing or resizing it with learned potentials"}, "values": {"neel_temperature_K": null}, "ground_state": {"method": "r²SCAN+rVV10", "program": "dft", "energy_above_hull_meV_per_atom": 0, "magnetic_order": "antiferromagnetic"}, "notes_on_the_results": {"notes": ["Because of the f moments of U, none of the figures below is given as a value.", "They are fitted to E = −Σ J e·e over pairs of unit vectors, so a positive J favours parallel spins. There are 4 couplings, out to 8.6 Å, which take in those of longer bonds. Of the couplings, 3 are too small to tell from none, and taken as none. The fit misses the energies by 0.07 meV per spin, where those energies span 7.9 meV per spin. The spins are U 1.0 μB, by the orders' net moments. Spin–orbit coupling is left out, and the functional describes the f moments of U badly, so what follows may be far from the truth.", "The chief couplings in meV, each with the first atom's number of such neighbours and how their spins lie: U–U −3.88 (2 at 4.13 Å, opposed).", "All of one atom's couplings add up to: U +7.76 meV. In such a sum each counts as positive where it favours this order. In the model, parallel spins lie 7.8 meV per spin above this order, with the structure held.", "In the model this order is stable against every small turn, so no spiral, canting or other order lies lower.", "In a classical Monte Carlo (UppASD) it orders at 0.95 K, against 30 K in mean field. Its couplings of over a twentieth of the strongest join the spins only into chains. The Monte Carlo's figure then rests on what little holds the order together, and on the shape of the sample that was simulated, so it isn't given as a value. Whether and where the real crystal orders would also depend on quantum fluctuations and on the anisotropy, which is left out. The Curie–Weiss temperature is −30 K for these classical spins.", "Magnons, by UppASD's linear spin-wave theory without anisotropy: their band is 16 meV wide, and long waves travel at 9.7 km/s in the fastest direction. The long waves' speed in the slowest direction couldn't be settled.", "The remaining notes are on the crystal's structure and ground state.", "The crystal's strongest bonds, judged by their lengths, formed layers before its relaxation, and now form a three-dimensional network."]}, "run_times": {"this_property": ["r²SCAN+rVV10 single point, 12 runs (spin-polarised): from 8 s (14 atoms, 36 k-points) to 30 s (28 atoms, 12 k-points) on 16 vCPUs (Intel Xeon), summing to 3.3 min.", "r²SCAN+rVV10 single point, 2 runs (14 atoms, 24 k-points, spin-polarised): 26 to 43 s each on 4 vCPUs (Intel Xeon).", "UppASD, classical Heisenberg Monte Carlo temperature scan with the model's ground state and spin waves (2 spins and 2 couplings per cell, supercells of some thousands of spins): 31 s on 16 vCPUs (AMD EPYC).", "Together these used 66 vCPU-minutes."]}}